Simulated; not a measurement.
{"property": "XPS core-level shifts at a defect", "host": "bulk hexagonal BN", "formula": "BN", "space_group": "P6_3/mmc", "defect": "Be on a site of B", "symbol": "Be_B(-1)", "charge": -1, "series": ["Core-level shifts of the host's atoms around a guest on a site of B in bulk hexagonal BN"], "method": "Every value is calculated by DFT, and not measured, in the plane-wave PAW program VASP 6.6.1. The cell has 168 sites, on the measured lattice (Wyckoff, Crystal Structures, volume 1, 1963), with one mean-value k-point, a cutoff of 410 eV and the PAW files B_GW, Be_GW and N. The start is the lowest state of this charge in an earlier search of many sites, shapes and spins, in r²SCAN and HSE06. Its relaxation is in the meta-GGA r²SCAN, as a closed shell. That state's bonds, charges and core levels are used to choose at most three atoms, within 5.5 Å of the defect. On that structure, r²SCAN, the screened hybrid HSE06 and the GGA PBEsol give each one's binding energy as the difference of two total energies (ΔSCF), without and with a whole core hole. Its electron leaves the cell, the valence electrons relax, and the atoms and the other core electrons are held. The hole has no spin, and there is no spin–orbit coupling. Such an energy holds a constant of the PAW file, so only its shift is given, from a reference in the same supercell. Our own code aligns each cell with the perfect one by its far atoms' core levels, and takes out the potential of a charged defect's images, as Kumagai and Oba's point charges (Phys. Rev. B 89, 195205) in the crystal's calculated static permittivity. Bader charges are from critic2, with the smooth valence density summed in the whole density's basins, so they can differ from all-electron ones. The warm-ups start from neutral atoms' density, which in a charged cell draws a harmless warning from VASP's mixer (BRMIX).", "definitions": "A positive shift is to a higher binding energy. It's that between two peaks of one sample, with one Fermi level, in the limit of few defects. A defect that moves the Fermi level also moves all the peaks together, which isn't counted. A charged defect's own potential is counted, with no screening by free carriers or by a nearby defect of the other sign. The initial-state part is from the Kohn–Sham core level in the ground state, and the screening part is the rest, which is negative where the electrons screen the hole better than at the reference. The final state is the one that an SCF with a closed shell reached, and there are no satellites, widths or intensities. Few atoms lie beside a dilute defect, so a shift doesn't show that its peak could be seen. A small v is a vacancy.", "lab_check": "This method missed its lab check, whose mark was a mean miss of 25%. On 36 shifts of a host's atom with one or two known bonds changed, r²SCAN's mean miss was 0.63 eV, or 56% of the measured shifts' mean size (59% in HSE06 and 52% in PBEsol). Of the 34 that were measured at 0.3 eV or more, it gave 33 the right sign and 1 almost no shift, but it gave the smaller shift of Si–H in silicon the wrong sign. All are lines of O, C, Si, Ge or As, so no metal's line was checked, and none was measured at a lone defect in a bulk crystal. They are of the same bond at a surface, at an interface or in a film, where its strain, screening and charge differ. Our shift was too large in 13 of the 14 where our defect was charged (mostly O–H), and too small in 15 of the 22 where it was neutral. On 6 shifts between two forms of a guest, mostly in heavily doped or implanted samples, r²SCAN's mean miss was 2.55 eV (89%), with every sign right. Most of that miss is from two shifts in SiO₂ between forms of opposite charge, which it made about 2.5 times too large.", "known_error": "In our tests in r²SCAN, a cell about twice as large moved 35 shifts at 16 charged defects by a mean 0.02 eV (1.5% of their mean size) and at most 0.08, and 12 shifts at 6 neutral ones by a mean 0.04 eV (6%) and at most 0.15, at a deep defect in silicon. A cutoff of 600 eV with harder PAW files for the light elements moved 20 shifts by a mean 0.01 eV (0.7%). Like atoms' core levels in the perfect cells differ by up to 0.04 eV, and mostly by under 0.01, so a shift of under 0.1 eV means little. Searching 61 defects again, with three times the random moves, found a lower state at 7 of their 183 stable charges (4%).", "notes": ["Be's own line isn't given, as this defect is the reference for Be's other forms in this crystal.", "In our test on one pair of gas molecules, the frozen core of this PAW file for B made the B 1s shift 7% larger than all-electron ΔSCF's in PySCF."], "lines": [{"line": "N 1s", "atom": "N2", "which": "the N whose bonds the defect changes most, or one of several such, which is on or near a site of its own, 1.5 Å from the nearest part of the defect", "neighbours_in_r²SCAN": "2 B at 1.40 Å and 1 Be at 1.55 Å", "Bader_charge_in_r²SCAN_e": -2.25, "against": "the line of N in the perfect crystal", "shift_eV": {"r²SCAN": -2.51, "HSE06": -2.53, "PBEsol": -2.42}, "agreement_between_methods": "The three methods agree on the sign. They span 0.11 eV, or 4% of their mean size.", "parts_in_r²SCAN_eV": {"initial_state": -2.52, "screening": 0.01}, "alignment_and_images_included_in_r²SCAN_eV": -0.67, "reference_sites_in_r²SCAN": [{"neighbours": "3 B at 1.45 Å", "Bader_charge_e": -2.22}]}, {"line": "B 1s", "atom": "B9", "which": "of the B at and around the defect, the one with the largest initial-state shift, which is on or near a site of its own, 2.5 Å from the nearest part of the defect", "neighbours_in_r²SCAN": "3 N at 1.40 to 1.47 Å", "Bader_charge_in_r²SCAN_e": 2.22, "against": "the line of B in the perfect crystal", "shift_eV": {"r²SCAN": -1.41, "HSE06": -1.43, "PBEsol": -1.36}, "agreement_between_methods": "The three methods agree on the sign. They span 0.07 eV, or 5% of their mean size.", "parts_in_r²SCAN_eV": {"initial_state": -1.42, "screening": 0.01}, "alignment_and_images_included_in_r²SCAN_eV": -0.66, "reference_sites_in_r²SCAN": [{"neighbours": "3 N at 1.45 Å", "Bader_charge_e": 2.22}]}], "structure_in_r²SCAN": {"shape": "One Be lies on a 3-fold site of B, with 3 N at 1.55 Å.", "largest_force_eV_per_Å": 0.02, "triplet_above_the_closed_shell_at_this_structure_and_k_point_eV": 5.04, "nearest_and_most_shifted_atoms": {"columns": "atom, x, y and z (Å from the defect's middle), Bader charge (e), and initial-state shift (eV; B 1s and N 1s) from its own site in the perfect crystal, or for one of the defect's own atoms from its reference", "rows": ["Be1 0.000 0.000 0.000 +1.66 –", "N2 0.000 1.550 -0.001 -2.25 -2.52", "N3 -1.343 -0.774 0.001 -2.25 -2.52", "N4 1.344 -0.774 0.001 -2.25 -2.51", "B5 -1.281 -2.174 0.000 +2.21 -1.42", "B6 1.281 -2.174 0.000 +2.21 -1.42", "B7 1.245 2.196 -0.001 +2.22 -1.42", "B8 -1.245 2.196 -0.001 +2.22 -1.42", "B9 -2.526 -0.020 -0.001 +2.22 -1.42", "B10 2.526 -0.020 0.000 +2.22 -1.42", "N11 0.000 -2.895 0.000 -2.22 -1.07", "N12 2.512 1.448 -0.001 -2.22 -1.06", "N13 -2.511 1.448 -0.001 -2.22 -1.06", "N14 -0.004 -0.011 3.310 -2.22 -0.57", "N15 -0.004 -0.011 -3.312 -2.22 -0.57", "B16 -0.004 1.434 3.304 +2.22 -0.51"]}, "primitive_cell_Å": ["2.5040 0.0000 0.0000", "-1.2520 2.1685 0.0000", "0.0000 0.0000 6.6610"], "supercell_matrix": [[-2, 3, -1], [-2, 3, 1], [5, 3, -1]], "nearest_image_Å": 12.8}, "run_times": ["r²SCAN relaxation in VASP, with core levels and a triplet's single point (168 atoms): 323 s on 16 vCPUs (Intel Xeon).", "r²SCAN relaxation of the perfect cell in VASP, with core levels (168 atoms): 107 s on 16 vCPUs (AMD EPYC).", "r²SCAN single point in VASP, and its Bader charges in critic2, 2 runs (168 atoms): 111 to 213 s each on 16 vCPUs (AMD EPYC, Intel Xeon).", "r²SCAN single points without a core hole and with each, in VASP, from a semilocal warm-up, 3 runs (168 atoms): 460 to 774 s each on 16 vCPUs (AMD EPYC, Intel Xeon).", "HSE06 single point without a core hole, in VASP, from a semilocal warm-up, 2 runs (168 atoms): 490 to 569 s each on 16 vCPUs (AMD EPYC, Intel Xeon).", "HSE06 single point with a core hole, in VASP, from a semilocal warm-up, 4 runs (168 atoms): 361 to 474 s each on 16 vCPUs (AMD EPYC).", "PBEsol single points without a core hole and with each, in VASP, from a semilocal warm-up, 3 runs (168 atoms): 134 to 208 s each on 16 vCPUs (AMD EPYC).", "PBEsol single point without a core hole, in VASP, from a semilocal warm-up (168 atoms): 57 s on 16 vCPUs (AMD EPYC)."]}